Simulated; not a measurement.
{"formula": "LiCa2Pd3", "space_group": "R-3m", "property": "relaxed structure and formation energy", "method": {"name": "r²SCAN", "program": "dft", "known_error": "On alloys and other crystals with few anions or none in our tests, it missed measured formation enthalpies by 0.05 eV per atom and volumes by 1.5% on average. Its competing phases and elements may have used any of our builds. Put on one zero, their energies agreed within 0.13 meV per atom in nine of ten, but about one magnetic run in fifty ended in another state."}, "notes": ["A learned potential took the relaxation's first steps, and DFT finished it. No distortion of lower symmetry was looked for, except any that an order of spins or orbitals brings, so the crystal may be unstable against one.", "The hull is built from a list of measured and predicted phases of these elements, in the same method. Most of those were relaxed by a learned potential and then loosely by DFT, which in a few left the potential's cell as it was.", "In our tests the cohesive energies of 22 transition metals missed by 0.4 eV per atom on average, and a compound carries its elements' errors in proportion.", "The states at the Fermi level are averaged over about 0.1 eV.", "The formation energy is relative to bcc Li, fcc Ca and fcc Pd (ferromagnetic in r²SCAN, unlike the real metal; the moments lower that metal by about 10 meV per Pd atom).", "Our list of phases has no other structure of this formula, so none was compared."], "values": {"formation_energy_eV_per_atom": -0.64, "energy_above_hull_meV_per_atom": 0, "cohesive_energy_eV_per_atom": 3.65, "band_gap_eV": 0.0, "states_at_fermi_level_per_eV_per_atom": 0.38, "unenhanced_sommerfeld_coefficient_mJ_per_K2_per_mol_of_atoms": 0.89, "density_g_per_cm3": 6.04, "volume_Å3_per_atom": 18.61, "magnetic_order": "none", "dimensions_of_bonding": 3, "is_polar": false, "nearest_neighbours_Å": {"Li–Pd": 2.62, "Ca–Pd": 3.03}, "neighbours": {"Li": "6 Pd at 2.62 Å and 6 Ca at 3.26 Å [icosahedron]", "Ca": "9 Pd (3 at 3.03 and 6 at 3.20 Å), 4 Ca (1 at 3.13 and 3 at 3.38 Å) and 3 Li at 3.26 Å", "Pd": "2 Li at 2.62 Å, 4 Pd at 2.79 Å and 6 Ca (2 at 3.03 and 4 at 3.20 Å) [icosahedron]"}, "lowest_mixture_of_other_formulas": [{"formula": "LiCaPd2", "space_group": "R-3m", "share_of_atoms": 0.444, "formation_energy_eV_per_atom": -0.601, "structure_is_by_analogy": true}, {"formula": "LiCa3Pd3", "space_group": "Cmcm", "share_of_atoms": 0.389, "formation_energy_eV_per_atom": -0.626, "structure_is_from": "Alexandria"}, {"formula": "CaPd2", "space_group": "Fd-3m", "share_of_atoms": 0.167, "formation_energy_eV_per_atom": -0.716, "structure_is_from": "the Materials Project"}], "energy_above_that_mixture_meV_per_atom": -10}, "structure": {"cell": {"a": 5.586, "c": 12.399}, "sites": [["Li", "3a", 0, 0, 0], ["Ca", "6c", 0, 0, 0.374], ["Pd", "9d", 0.5, 0, 0.5]], "relaxed_in": "r²SCAN", "before_relaxation": {"source": "a calculated one from the Alexandria database", "space_group": "R-3m", "cell": {"a": 5.634, "c": 12.503}, "sites": [["Li", "3a", 0, 0, 0], ["Ca", "6c", 0, 0, 0.3739], ["Pd", "9d", 0.5, 0, 0.5]]}}, "notes_on_the_results": {"notes": ["The relaxed crystal is itself among the listed phases, one from Alexandria.", "No lower state came from starting with parallel spins."]}, "run_times": {"relaxation_and_ground_state": ["The learned potential PET-MAD, first guess at the structure, which DFT may not use (6 atoms): 13 s on 4 vCPUs (AMD EPYC).", "r²SCAN single point, 5 runs (6 atoms): from 3 s (7×7×7 k-mesh, light settings) to 11 s (784 k-points) on 4 vCPUs (Intel Xeon 6975P-C), summing to 36 s.", "r²SCAN relaxation (6 atoms, 7×7×7 k-mesh, 5 steps): 9 s on 4 vCPUs (Intel Xeon 6975P-C).", "r²SCAN single point with band energies (6 atoms, 500 k-points, bands at 247 k-points): 14 s on 4 vCPUs (Intel Xeon 6975P-C).", "Together these used 4.8 vCPU-minutes."]}}